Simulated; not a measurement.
{"formula": "Ta2CuZn3", "space_group": "P6_3/mmc", "property": "electric field gradients and quadrupole couplings", "method": {"name": "r²SCAN", "program": "dft", "known_error": "In our tests on 74 crystals, none a known magnet or with a U, 83 quadrupole couplings lay typically 10% from the measured ones, but small ones can be far off, and in four salts with nearly degenerate d orbitals Fe's Mössbauer splittings were mostly 1.6 to 3 times too large."}, "notes": ["The gradients are for atoms at rest. Vzz is the tensor's principal value of largest size. A coupling is the size of eQVzz/h, for the isotope's tabulated quadrupole moment Q (Stone, IAEA, INDC(NDS)-0833, 2021).", "Spin–orbit coupling is left out, which can move the gradients at and beside Ta. In our tests it moved some heavy elements' by next to nothing, and Bi's in Bi₂Se₃ by over half.", "The gradients are those of the magnetic state, whose order, uneven filling of the orbitals or slight distortion can give a site a gradient or an asymmetry that the structure's symmetry forbids. Where it makes a site's atoms differ, the largest is given. An NQR line leaves out the hyperfine field of that order, which would split it."], "caution": "Some of these results are doubtful; see the notes after them.", "structure": {"cell": {"a": 4.991, "c": 7.94}, "sites": [["Ta", "4f", "1/3", "2/3", 0.0665], ["Cu", "2a", 0, 0, 0], ["Zn", "6h", 0.8298, 0.6596, 0.25]], "relaxed_in": "r²SCAN", "starting_structure": "a calculated one from the Alexandria database"}, "values": {"sites": {"Ta": {"Vzz_1e21_V_per_m2": 2.0, "asymmetry": 0.0, "isotope": "181Ta", "quadrupole_coupling_size_MHz": 153, "highest_NQR_line_MHz": 32.9}, "Cu": {"Vzz_1e21_V_per_m2": 2.87, "asymmetry": 0.0, "Vzz_axis": "along c", "isotope": "63Cu", "quadrupole_coupling_size_MHz": 15.2, "highest_NQR_line_MHz": 7.62}, "Zn": {"Vzz_1e21_V_per_m2": 4.38, "asymmetry": 0.01, "isotope": "67Zn", "quadrupole_coupling_size_MHz": 12.9, "highest_NQR_line_MHz": 3.87}}}, "ground_state": {"method": "r²SCAN", "program": "dft", "energy_above_hull_meV_per_atom": 40, "magnetic_order": "ferromagnetic", "kind_of_order_is_decided_in_this_method": false}, "notes_on_the_results": {"notes": ["By Löwdin's projections, Cu's d orbitals hold 9.70 electrons, and dxy + dx²−y² − (dxz + dyz)/2 − dz² is −0.04, with z along the axis of Vzz. These counts move charge from anions to cations, so they compare only between sites with like neighbours, and to about 0.03 electron. A positive imbalance makes Vzz more positive, but uneven p orbitals, which aren't counted, often outweigh it.", "At Ta and Zn, a coarser mesh of k-points may change the gradient by up to a quarter, or by 0.04 × 10²¹ V/m² where it is small.", "The remaining notes are on the crystal's structure and ground state.", "The magnetic order is undecided, since the lowest states are too close to rank with confidence. DFT often gives a metal weak moments that the real one lacks, so this one's may not be real."]}, "run_times": {"this_property": ["r²SCAN single point with electric field gradients, 2 runs (12 atoms, spin-polarised): 22 s (700 k-points) and 31 s (1,352 k-points) on 16 vCPUs (AMD EPYC).", "r²SCAN single point (12 atoms, 700 k-points, spin-polarised): 28 s on 16 vCPUs (AMD EPYC).", "Together these used 22 vCPU-minutes."]}}